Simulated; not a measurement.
{"formula": "CsKThBr6", "space_group": "P-31c", "property": "Bader charges", "method": {"name": "r²SCAN+rVV10, with Bader's analysis of the density", "program": "our DFT code", "known_error": "In our tests on over 100 crystals, our DFT code's and VASP's mean charges of an element differed by 0.01 e in the median, and by about 0.3 e at most, in perchlorates, where our DFT code's match a calculation with all the electrons."}, "notes": ["A Bader charge is not an oxidation state: in a salt it's usually smaller, and in an alloy it also counts how the atoms share the space.", "Our own script averages the atoms' charges, and gives any maximum of the density on a bond between two like atoms of a non-metal or metalloid to those atoms.", "The values leave out spin–orbit coupling.", "The remaining notes are on the crystal's structure and ground state.", "The gap of a halide in r²SCAN+rVV10 is typically 25 to 35% too narrow, by our tests.", "With spin–orbit coupling a gap in r²SCAN+rVV10 is usually too narrow, so it needn't be nearer the real one than the gap without."], "values": {"mean_charges_e": {"Cs": 0.87, "K": 0.86, "Th": 2.47, "Br": -0.7}, "mean_basin_volumes_Å3": {"Cs": 40.0, "K": 22.4, "Th": 21.3, "Br": 45.3}}, "structure": {"cell": {"a": 8.177, "c": 13.627}, "sites": [["Cs", "2b", 0, 0, 0], ["K", "2c", "1/3", "2/3", 0.25], ["Th", "2d", "2/3", "1/3", 0.25], ["Br", "12i", 0.0382, 0.3953, 0.6293]], "relaxed_in": "r²SCAN+rVV10", "starting_structure": "a calculated one from the Alexandria database"}, "ground_state": {"method": "r²SCAN+rVV10", "program": "our DFT code", "energy_above_hull_meV_per_atom": 58, "magnetic_order": "none"}, "notes_on_the_results": {"notes": ["The basins leave out 10% of the cell, where the density is under 0.001 electrons per bohr³."]}, "run_times": {"this_property": ["Our DFT code, r²SCAN+rVV10 single point with Bader charges (18 atoms, 75 k-points): 14 s on 16 vCPUs (Intel Xeon)."]}}